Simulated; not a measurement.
{"formula": "K3Nb2AsSe11", "space_group": "Cc", "property": "relaxed structure and ground state", "method": {"name": "revPBE", "program": "dft", "in_general": "The crystal is relaxed with density functional theory in a plane-wave PAW code, using revPBE, a GGA functional, with spin. DFT starts from a learned potential's guess (PET-MAD or PET-OMat) where that lies near the starting structure, and from the starting structure too where the guess goes far. A few collinear magnetic orders are tried wherever a moment survives, and the relaxation keeps the starting symmetry unless such an order lowers it. All this is at 0 K, for perfectly ordered crystals, without zero-point energy, spin–orbit coupling, a Hubbard U or long-range dispersion forces."}, "values": {"volume_Å3_per_atom": 33.25, "density_g_per_cm3": 3.66, "formation_energy_eV_per_atom": -0.706, "band_gap_eV": 1.27, "least_direct_gap_eV": 1.32, "magnetic_order": "none"}, "structure": {"cell": {"a": 15.654, "b": 14.005, "c": 10.415, "beta": 97.96}, "sites": [["K", "4a", 0, 0.0712, 0], ["K", "4a", 0.1249, 0.4084, 0.7532], ["K", "4a", 0.2477, 0.065, 0.6377], ["Nb", "4a", 0.204, 0.2271, 0.2687], ["Nb", "4a", 0.3934, 0.296, 0.0956], ["As", "4a", 0.4657, 0.1539, 0.8341], ["Se", "4a", 0.038, 0.1643, 0.6783], ["Se", "4a", 0.1042, 0.2962, 0.0707], ["Se", "4a", 0.12, 0.3478, 0.4112], ["Se", "4a", 0.1388, 0.0819, 0.3244], ["Se", "4a", 0.2235, 0.1998, 0.0231], ["Se", "4a", 0.3079, 0.452, 0.0262], ["Se", "4a", 0.3079, 0.3999, 0.2438], ["Se", "4a", 0.3206, 0.2578, 0.4735], ["Se", "4a", 0.3705, 0.1727, 0.2983], ["Se", "4a", 0.4064, 0.3111, 0.8453], ["Se", "4a", 0.4112, 0.1074, 0.0365]], "relaxed_in": "revPBE", "starting_structure": "a measured one from the Crystallography Open Database", "before_relaxation": {"space_group": "Cc", "cell": {"a": 14.944, "b": 12.916, "c": 9.945, "beta": 100.48}, "sites": [["K", "4a", 0, 0.0692, 0], ["K", "4a", 0.1208, 0.4221, 0.7505], ["K", "4a", 0.2489, 0.078, 0.6702], ["Nb", "4a", 0.2021, 0.2239, 0.2709], ["Nb", "4a", 0.3884, 0.2899, 0.0876], ["As", "4a", 0.4673, 0.15, 0.8173], ["Se", "4a", 0.0402, 0.171, 0.6713], ["Se", "4a", 0.091, 0.3084, 0.0701], ["Se", "4a", 0.1225, 0.3463, 0.427], ["Se", "4a", 0.1291, 0.0753, 0.3299], ["Se", "4a", 0.2063, 0.2005, 0.0109], ["Se", "4a", 0.3021, 0.4624, 0.0239], ["Se", "4a", 0.3104, 0.4042, 0.2477], ["Se", "4a", 0.3349, 0.2446, 0.4818], ["Se", "4a", 0.3718, 0.1534, 0.2936], ["Se", "4a", 0.3966, 0.3143, 0.8261], ["Se", "4a", 0.4023, 0.0913, 0.0114]]}}, "measured": ["Measured at an unlisted temperature: a = 14.944 Å, b = 12.916 Å, c = 9.945 Å and β = 100.48° (Do and Kanatzidis, Journal of Alloys and Compounds 381, 41, 2004; COD 1536467). The relaxed volume is 19.8% larger. In the measured cell, the relaxed fractional coordinates put the farthest atom 0.38 Å from its measured place. One K atom's nearest As in the measured crystal lies at 3.45 Å, and in the relaxed one those two lie 3.93 Å apart. One Se atom's nearest Se in the measured crystal lies at 2.33 Å, and in the relaxed one those two lie 2.38 Å apart. Either the calculation or the measurement may be at fault, since published coordinates are often much less sure than the cell."], "notes_on_the_results": {"notes": ["Relaxed K₃Nb₂AsSe₁₁: space group Cc, 34 atoms in the primitive cell, 33.25 Å³ per atom, 3.66 g/cm³", "Neighbours: K1 has 10 Se at 3.48 to 4.17 Å [2 more Se at 4.39 to 4.49 Å]. K2 has 9 Se at 3.65 to 4.23 Å [2 more Se at 4.42 to 4.55 Å]. K3 has 7 Se at 3.44 to 4.08 Å and 1 As at 3.93 Å [4 more Se at 4.50 to 4.61 Å]. Nb1 and Nb2 have 7 Se at 2.37 to 2.98 Å [distorted NbSe₇ pentagonal bipyramid]. As has 3 Se (1 at 2.40, 1 at 2.44 and 1 at 2.47 Å) and 1 K at 3.93 Å. Se1 and Se4 have 1 Nb at 2.37 to 2.38 Å and 4 K at 3.44 to 3.79 Å. Se2, Se6 and Se8 have 1 Se at 2.38 to 2.41 Å, 1 Nb at 2.60 to 2.64 Å (Se–Se–Nb 63 to 64°) and 2 K at 3.47 to 3.80 Å. Se3 and Se11 have 1 As at 2.44 to 2.47 Å, 1 Nb at 2.71 to 2.74 Å (As–Se–Nb 90 to 110°) and 2 K at 3.65 to 3.80 Å. Se5 has 1 Se at 2.41 Å, 2 Nb at 2.65 and 2.98 Å and 3 K (1 at 3.90, 1 at 3.91 and 1 at 4.20 Å). Se7 has 1 Se at 2.38 Å, 2 Nb at 2.62 and 2.95 Å and 2 K at 3.76 and 3.94 Å. Se9 has 1 Se at 2.40 Å, 2 Nb at 2.69 and 2.79 Å and 2 K at 4.08 and 4.23 Å. Se10 has 1 As at 2.40 Å, 1 Nb at 2.65 Å (As–Se–Nb 93°) and 1 K at 4.17 Å. The shortest Nb–Nb distance is 3.80 Å.", "Formation energy: −0.706 eV per atom, from bcc K (space group Im-3m), bcc Nb (space group Im-3m), grey As (space group R-3m) and trigonal Se (space group P3_121).", "Magnetism: no moments survive from a start with parallel spins.", "Band gap (revPBE): 1.27 eV, indirect, from a point near k = (0, 0.61, 0) to a point near k = (0.9, 0.01, −0.53). The least direct gap is 1.32 eV, at a point near k = (0.77, 0.07, −0.55). Here k is in the reciprocal axes of the conventional cell."]}, "run_times": {"this_calculation": ["The learned potential PET-MAD, first guess at the structure, which DFT may not use (34 atoms): 11 s on 4 vCPUs (AMD EPYC).", "revPBE single point, 2 runs (34 atoms): 20 s (12 k-points, spin-polarised) and 67 s (48 k-points) on 16 vCPUs.", "revPBE relaxation, 2 runs (34 atoms, 12 k-points): 12 s (2 steps) and 37 s (12 steps) on 16 vCPUs (AMD EPYC).", "revPBE single point with band energies, 3 runs (34 atoms, 12 k-points): from 38 s (bands at 30 k-points) to 72 s (bands at 45 k-points) on 16 vCPUs (AMD EPYC), summing to 2.5 min.", "Together these used 76 vCPU-minutes."]}}